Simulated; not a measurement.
{"formula": "Na2SrV3O9", "space_group": "P2_1/c", "property": "magnetic ordering temperature, exchange couplings and magnons", "method": {"name": "r²SCAN+U (U = 1 eV on V) fit to collinear orders' energies, with a classical Monte Carlo", "program": "The DFT code and UppASD 6.0.2", "known_error": "On oxides and fluorides with a U it was mostly too low, and came within a quarter of the measured ordering temperature for 7 of 9 in our first test but only 1 of 11 in a second, where it gave 0.1 to 2 times the measured one, and it was far too high for a ferromagnetic iodide."}, "notes": ["The couplings are from the energies of collinear orders, with the relaxed crystal held. 14 runs were made, in cells of up to 120 atoms. The k-meshes have 8 to 20 points.", "The magnons are from linear spin-wave theory without anisotropy.", "The Curie–Weiss temperature is much rougher than an ordering temperature, and can have the wrong sign where couplings compete.", "A coupling's neighbours are the number of such pairs that an atom of its first site has, on average.", "With the same couplings, quantum spins S would have mean-field and Curie–Weiss temperatures (S + 1)/S times as large as these classical ones.", "With a U the couplings and magnons may still be too strong. Classical spins order too low, which can hide that in the temperature.", "An element's sites are numbered as they come in the structure.", "The remaining notes are on the crystal's structure and ground state.", "r²SCAN+U can choose the wrong magnetic order, or give one to a crystal that really has none.", "A U can give moments to a compound with one d electron that really has none, as it does the metal SrVO₃, and VO₂, whose ions really pair."], "caution": "Some of these results are doubtful; see the notes after them.", "values": {"neel_temperature_K": null, "mean_field_temperature_K": 16, "curie_weiss_temperature_K": -16, "model_keeps_the_order": true, "magnon_bandwidth_meV": 8.5, "fastest_magnon_speed_km_per_s": 6.9, "slowest_magnon_speed_km_per_s": 0.38, "mean_spins_with_what_they_induce_μB": {"V3": 1.0}, "chief_couplings": [{"pair": "V3–V3", "distance_Å": 5.41, "neighbours": 2, "spins": "opposed", "J_meV": -2.1}, {"pair": "V3–V3", "distance_Å": 5.85, "neighbours": 1, "spins": "parallel", "J_meV": -0.02}, {"pair": "V3–V3", "distance_Å": 5.96, "neighbours": 1, "spins": "opposed", "J_meV": -0.02}, {"pair": "V3–V3", "distance_Å": 6.76, "neighbours": 2, "spins": "parallel", "J_meV": 0.0}, {"pair": "V3–V3", "distance_Å": 7.76, "neighbours": 2, "spins": "opposed", "J_meV": -0.01}]}, "structure": {"cell": {"a": 5.406, "b": 14.864, "c": 10.11, "beta": 97.79}, "sites": [["Na", "4e", 0.2358, 0.2081, 0.03], ["Na", "4e", 0.2486, 0.5659, 0.478], ["Sr", "4e", 0.2592, 0.6138, 0.0295], ["V", "4e", 0.2078, 0.0488, 0.2948], ["V", "4e", 0.2117, 0.7378, 0.7542], ["V", "4e", 0.294, 0.0993, 0.7169], ["O", "4e", 0.0327, 0.0148, 0.6467], ["O", "4e", 0.0368, 0.1918, 0.6718], ["O", "4e", 0.1747, 0.0609, 0.1296], ["O", "4e", 0.188, 0.7174, 0.59], ["O", "4e", 0.2488, 0.1428, 0.3875], ["O", "4e", 0.2471, 0.6515, 0.2765], ["O", "4e", 0.3472, 0.089, 0.8781], ["O", "4e", 0.4784, 0.5138, 0.8503], ["O", "4e", 0.4805, 0.6883, 0.8407]], "relaxed_in": "r²SCAN+U (U = 1 eV on V)", "starting_structure": "a measured one from the Crystallography Open Database"}, "ground_state": {"method": "r²SCAN+U", "program": "dft", "energy_above_hull_meV_per_atom": 0, "magnetic_order": "antiferromagnetic"}, "notes_on_the_results": {"notes": ["They are fitted to E = −Σ J e·e over pairs of unit vectors, so a positive J favours parallel spins. There are 7 couplings, out to 7.8 Å, which take in those of longer bonds. Of the couplings, 2 are too small to tell from none, and taken as none. The fit misses the energies by 0.01 meV per spin, where those energies span 4.3 meV per spin.", "All of one atom's couplings add up to: V3 +4.24 meV. In such a sum each counts as positive where it favours this order. In the model, parallel spins lie 4.3 meV per spin above this order, with the structure held.", "In the model this order is stable against every small turn, so no spiral, canting or other order lies lower.", "In a classical Monte Carlo (UppASD) it orders at 2.3 K, against 16 K in mean field. Its couplings of over a twentieth of the strongest join the spins only into chains. The Monte Carlo's figure then rests on what little holds the order together, and on the shape of the sample that was simulated, so it isn't given as a value. Whether and where the real crystal orders would also depend on quantum fluctuations and on the anisotropy, which is left out."]}, "run_times": {"this_property": ["r²SCAN+U single point, 14 runs (spin-polarised): from 35 s (60 atoms, 20 k-points) to 2.7 min (120 atoms, 12 k-points) on 16 vCPUs (AMD EPYC), summing to 18 min.", "UppASD, classical Heisenberg Monte Carlo temperature scan with the model's ground state and spin waves (8 spins and 32 couplings per cell, supercells of some thousands of spins): 37 s on 16 vCPUs (AMD EPYC).", "Together these used 5.0 vCPU-hours."]}}